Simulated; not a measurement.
{"formula": "LiPbI3", "space_group": "P2_1/m", "property": "band gap", "method": {"name": "HSE06, without phonons or spin–orbit coupling, but for the values that name the coupling", "program": "dft", "known_error": "In our tests on 56 compounds of Tl, Pb or Bi, HSE06 without spin–orbit coupling missed the measured gap by 0.5 eV on average, and was usually too wide."}, "notes": ["HSE06's band edges were sought on its k-mesh, at points where the ground state's bands lie at or near their edges, and where its own levels pointed to a narrower gap. So a place that symmetry doesn't fix is usually taken from those bands, and is only rough.", "The change that spin–orbit coupling makes to the gap is from HSE06 made self-consistent with it.", "If this is a halide perovskite, its gap with the coupling is far too narrow: in our tests by 0.5 eV with germanium, and in static cubic cells by 1.1 to 2.1 with tin and 1.5 with lead.", "Coordinates of k are in the reciprocal axes of the conventional cell."], "caution": "The crystal's structure or ground state is in some doubt; see the notes after the results.", "values": {"band_gap_eV": 3.34, "gap_type": "indirect", "valence_top_at": "near k = (0.07, 0.3, 0.3)", "conduction_bottom_at": "zone-boundary point k = (0, 0, 0.5)", "least_direct_gap_eV": 3.43, "least_direct_gap_at": "zone-boundary point k = (0, 0, 0.5)", "band_gap_with_spin_orbit_eV": 2.53, "gap_type_with_spin_orbit": "indirect, but nearly direct", "least_direct_gap_with_spin_orbit_eV": 2.56}, "structure": {"cell": {"a": 7.645, "b": 4.639, "c": 10.892, "beta": 91.78}, "sites": [["Li", "2e", 0.1222, 0.25, 0.412], ["Pb", "2e", 0.4063, 0.25, 0.8316], ["I", "2e", 0.0439, 0.25, 0.6627], ["I", "2e", 0.4636, 0.25, 0.3452], ["I", "2e", 0.7603, 0.25, -0.0046]], "relaxed_in": "r²SCAN+rVV10", "starting_structure": "a calculated one from the Alexandria database"}, "ground_state": {"method": "r²SCAN+rVV10", "program": "dft", "energy_above_hull_meV_per_atom": 19, "band_gap_eV": 2.96, "band_gap_with_spin_orbit_eV": 2.17, "magnetic_order": "none"}, "notes_on_the_results": {"notes": ["The remaining notes are on the crystal's structure and ground state.", "Learned potentials relaxed some other structures of this formula and put them higher, and DFT didn't calculate them, so one may still be lower."]}, "run_times": {"this_property": ["HSE06 single point with band energies, 2 runs (10 atoms): 10 s (12 k-points, bands at 3 k-points) and 20 s (30 k-points, bands at 8 k-points) on 16 vCPUs (AMD EPYC).", "HSE06+SOC single point with band energies (10 atoms, 12 k-points, bands at 3 k-points): 52 s on 32 vCPUs (AMD EPYC).", "Together these used 36 vCPU-minutes."]}}